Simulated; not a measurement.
{"formula": "La2Ir2O7", "space_group": "Fd-3m", "property": "vacancy", "of": {"defect": "La vacancy", "charge": 0}, "method": {"name": "r²SCAN supercell, relaxed in a fixed cell", "program": "dft", "known_error": "In 25 pure metals the vacancy's energy was 0.3 eV from the measured one on average and up to 1.1 eV off; no alloy or metallic compound was checked, and of magnetic compounds only two oxides, whose O vacancies were 0.3 and 0.9 eV too high."}, "notes": ["It is in an antiferromagnetic supercell of 88 atoms that repeats every 10.5 Å.", "In the compound the chemical potential of La is at most its element's, and wherever it is lower, the vacancy costs less by as much.", "The values leave out spin–orbit coupling.", "The remaining notes are on the crystal's structure and ground state.", "Without a U, r²SCAN can turn an insulating oxide or halide with moments into a metal.", "r²SCAN can give a metal moments that are too large, or that the real one lacks, and can choose the wrong order."], "caution": "The crystal's structure or ground state is in some doubt; see the notes after the results.", "structure": {"origin_choice": 2, "cell": {"a": 10.495}, "sites": [["La", "16c", 0, 0, 0], ["Ir", "16d", 0.5, 0.5, 0.5], ["O", "8a", 0.125, 0.125, 0.125], ["O", "48f", 0.4214, 0.125, 0.125]], "relaxed_in": "r²SCAN", "starting_structure": "a calculated one from the Alexandria database"}, "values": {"formation_energy_with_its_atom_put_in_its_element_eV": 7.96, "the_same_with_no_atom_moved_eV": 9.97, "element_as": "double hcp La (space group P6_3/mmc)", "change_of_net_moment_muB": 0.6}, "ground_state": {"method": "r²SCAN", "program": "dft", "energy_above_hull_meV_per_atom": 22, "magnetic_order": "antiferromagnetic", "kind_of_order_is_decided_in_this_method": false}, "notes_on_the_results": {"notes": ["Relaxing moves the nearest atoms: 8 O by between 0.11 Å inwards and 0.22 Å outwards.", "A learned potential (PET-OMat) gave DFT its first guess, and found no other low minimum by pushing the atoms around this vacancy.", "The remaining notes are on the crystal's structure and ground state.", "The magnetic order is undecided, since the lowest states are too close to rank with confidence.", "The moments vanish in a run with spin–orbit coupling, so the magnetic order that is given may exist only without it."]}, "run_times": {"this_property": ["The learned potential PET-OMat, relaxations of a supercell with a vacancy (87 atoms, 1 defect position): 1.9 min on 16 vCPUs (AMD EPYC).", "r²SCAN relaxation in a fixed cell, 2 runs (3×3×3 k-mesh, spin-polarised, 5 steps): 4.7 min (87 atoms) and 7.3 min (88 atoms) on 16 vCPUs (AMD EPYC).", "r²SCAN single point, 2 runs (44 atoms, spin-polarised): 87 s (54 k-points) and 5.5 min (256 k-points) on 4 vCPUs (AMD EPYC).", "r²SCAN single point, 2 runs (87 atoms, spin-polarised): 2.7 min (3×3×3 k-mesh) and 15 min (128 k-points) on 16 vCPUs (AMD EPYC).", "Together these used 8.9 vCPU-hours.", "Its runs, timed or not, include those on the perfect crystal, but not any shared ones behind its element's energy."]}}